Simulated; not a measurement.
{"formula": "InF3", "space_group": "R-3c", "property": "point defect", "of": {"defect": "interstitial H"}, "method": {"name": "HSE06 supercell at one k-point, with the atoms held where r²SCAN left them after a search in PBEsol, and corrected for its size", "program": "VASP 6.6.1, with our DFT code for the band gap and the permittivities, and pydefect 0.10.1 for the correction"}, "notes": ["Charges from +1 to −1 were calculated, in a supercell of 64 atoms whose images lie 10.6 Å apart. There, at one mean-value k-point, away from Γ, VASP relaxed ten defect structures with PBEsol, and then, with r²SCAN, the best at each charge that the defect held. A relaxation stops, often at its first step in the second functional, once it is predicted to gain under 4 meV more in the first or 8 meV in the second, and that gain is counted. One that runs out of steps may have up to 50 meV left. The size correction (after Kumagai and Oba) uses a static permittivity of 5.8 to 6.5 by axis.", "Only the nearest neighbours are listed, so longer bonds may be left out.", "The remaining notes are on the crystal's structure and ground state.", "The gap of a halide in r²SCAN is typically 25 to 35% too narrow, by our tests."], "caution": "Some of these results are doubtful; see the notes after them.", "structure": {"cell": {"a": 5.294, "c": 14.604}, "sites": [["In", "6b", 0, 0, 0], ["F", "18e", 0.3667, 0, 0.25]], "relaxed_in": "r²SCAN", "starting_structure": "a measured one from the Crystallography Open Database"}, "values": {"host_band_gap_eV": 6.45, "stable_charges": null, "transition_levels": [{"charges": "+1/-1", "above_valence_band_eV": null, "below_conduction_band_eV": null}]}, "ground_state": {"method": "r²SCAN", "program": "our DFT code", "energy_above_hull_meV_per_atom": 0, "magnetic_order": "none"}, "notes_on_the_results": {"notes": ["VASP then ran HSE06 on three of the defect's structures and on the perfect cell, with the atoms held. Those are the states that were stable in r²SCAN or might become so, and the hybrid hasn't tested any other charge. The valence-band top is the perfect cell's highest level, moved by r²SCAN's step from its k-point to the true top, and the gap of 6.5 eV is HSE06's by our DFT code.", "As the Fermi level rises through the gap, the defect's charge seems to go from +1 to −1. (+1/−1) isn't settled: at a charge of 0, the study in r²SCAN, with self-interaction taken out, traps its electron, and the hybrid binds it less than that study does, and by under 0.6 eV if at all, on a structure from that study. Whatever that state's energy, the charges +1 and −1 cross 6.08 eV above the valence-band top and 0.38 eV below the conduction-band bottom, so the donor level is at least that deep. The charge of −1 may not be stable at all, since the state at a charge of 0 may lie lower.", "Counting from the valence-band top, the study from r²SCAN's energies, in the same gap, has (+1/0) at 5.74 eV; (0/−1) unsettled at 6.11 eV. That study's energy at a charge of 0 isn't plain r²SCAN's, whose self-interaction tends to spread a carrier. The trapped electron's energy is taken from its orbital, as calculated in the same structure without that carrier. Not all of that study's levels are settled.", "At a charge of +1, it has 2 F at 1.16 Å. At a charge of −1, it has 2 In at 1.80 to 2.01 Å, and one F atom has moved 1.4 Å away from it.", "With self-interaction taken out, the study in r²SCAN traps an electron 0.71 eV from the conduction-band bottom, at a charge of 0. Methods can differ by half an eV or more on such a carrier, even on one structure.", "These further numbers aren't settled. A state at a charge of 0 isn't counted, since a carrier is bound less than in r²SCAN with its self-interaction taken out. If it is counted, then by HSE06's own states, at +1, 0 and −1, (+1/0) lies 0.29 eV inside the conduction band.", "HSE06 often makes so wide a gap too narrow, by a few tenths of an eV or, in the widest, by over 2 eV, so levels may lie further from one edge or both than is given, and one just inside the true gap may be missed."], "on_the_method": {"known_error": "This sort of defect wasn't checked systematically, but donors' levels deeper than 0.1 eV were 0.3 eV from measured ones on average, and anion vacancies' 0.5 eV."}}, "run_times": {"this_property": ["Our DFT code, r²SCAN single point (8 atoms, 108 k-points): 9 s on 4 vCPUs (Intel Xeon Platinum 8375C).", "Our DFT code, HSE06 single point with band energies (8 atoms, 50 k-points, bands at 2 k-points): 12 s on 16 vCPUs (AMD EPYC).", "Our DFT code, r²SCAN single point with band energies (8 atoms, 196 k-points, bands at 4 k-points): 7 s on 4 vCPUs (AMD EPYC).", "Our DFT code, r²SCAN DFPT Γ-point phonons, permittivity and Born charges with their ground state (8 atoms, 108 k-points, further k-points of its own for the field's response): 16 s on 16 vCPUs (AMD EPYC).", "pydefect, finite-size charge corrections, 16 runs: 2 to 3 s each on 4 vCPUs, summing to 46 s.", "Its runs, timed or not, include those on the perfect crystal, and the semilocal search for the defect's structures."]}}